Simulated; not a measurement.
{"film": "RuAl", "face": "RuAl(100)", "precursor": "RuO4", "co_reactants": ["AlH3(N(CH3)3)"], "about": "A calculated cycle of thermal atomic layer deposition (ALD), in growth on one face of the film itself, so it says nothing of nucleation on another material. Its values are calculated, and use a measurement only where they say so. The precursor and the process may never have been tried, and volatility wasn't calculated. * marks an adsorbed species, (g) a gas and (s) a solid. Formulas show which atoms are joined, and no multiple bonds.", "caveat": "In rev-vdW-DF2's tests of this slab with Cl, CO and an adatom, a finer k-mesh than the energies' moved an energy of adsorption by up to 0.02 eV (0.9%), a wider cell (where the site was the same) by 0.02 eV (0.9%), and more held layers by 0.02 eV (1.2%), where the percentages are of those energies' mean size.", "series": ["Thermal ALD on RuAl(100) with AlH3(N(CH3)3), in which the metal's precursor changes", "Thermal ALD on RuAl(100) from RuO4, in which the co-reactant changes", "Thermal ALD from RuO4 and AlH3(N(CH3)3), in which the film or its face changes"], "conditions": "RuO4 at 10 Pa for 2 s, then AlH3(N(CH3)3) at 100 Pa for 10 s, each followed by 5 s in vacuum.", "method": {"slab": "The slab was cut from the crystal at rev-vdW-DF2's lattice (a = 2.993 Å), and is 8.8 Å thick, with its lowest 57% of atoms held and Al outermost. In rev-vdW-DF2 it had the lowest surface energy of 8 endings of 5 low-index faces that aren't polar, each in its smallest cell, at chemical potentials midway between those of the film's equilibria with its two neighbouring solids.", "dft": "Plane-wave PAW DFT in our DFT code. Each adsorbed fragment and each step was calculated alone on a slab about 11 to 14 Å wide. Learned potentials proposed poses and paths, and rev-vdW-DF2 gave the structures and the adsorbates' harmonic vibrations. r²SCAN+rVV10, optB88-vdW and RPBE are single points on those. optB88-vdW is close kin to rev-vdW-DF2, so their agreement shows little. RPBE has no dispersion, and can leave a molecule unbound on those structures, which acts as a false barrier to its landing, so its kinetics means little for bulky precursors.", "network": "The steps were listed by rule: the loss of each ligand, the scissions of small fragments, chosen transfers of H and of ligands, and the ways to volatile products. A step outside that list may be faster. A metal complex or silane that any of our cycles doses is taken only in the pose in which it lands, even where a step makes it on the face. Some have a form that is lower by 0.2 to about 2 eV, so such a step can be far too slow. A larger ligand breaks down only by the one or two routes that a rough search with the learned potential PET-MAD found easiest, and takes H in one order. That choice matters: for one Ru precursor, adding other cycles' carbon fragments cut the growth 7 to 600 times, and the precursor's own deposition thousands of times. The co-reactant by itself runs on all this cycle's steps, which depend on the precursor's ligands, so its own deposit, and whether growth counts as self-limited, can differ greatly between cycles on one face.", "rates": "Harmonic transition-state theory, on the adsorbates' own modes less a saddle's lowest, with those under 50 cm⁻¹ raised to that, and ideal gases with their full entropy. There's no tunnelling, and equivalent paths count once. Diffusion and a molecule's landing in its adsorbed state are assumed to have no barrier. An atom joins or leaves a solid, with no barrier, as a bare adatom. On a flat face a lone one usually lies well above the solid, so the last ligand may leave more easily at a real step or island. A metal atom can also do so with one of the face's O, as at a kink, and in a further run with one halogen. Either can give etching, which may or may not be real. Where DFT's layers of a compound film's own elements, or of Al or Zn, gather into islands, atoms also pass straight between those and the solids, which can speed etching as well as growth, though a step's values are a lone adatom's. Other atoms first have to leave theirs.", "simulation": "Our own mean-field rate equations, with 15 sites a nm² and nothing fitted to measurements, ran from the clean face for up to 100 cycles. Residues can go on building up for thousands, so even a growth that isn't marked as still changing may later fall, or stop. By-products never return, one with a metal, Si or B but no C or H leaves no faster than its vapour pressure in that functional allows (where it isn't also a reactant, and the calculated solids and 100 Pa of O2 can make it up; RPBE's is often many powers of ten above the others', and can give false etching), and the face keeps its structure. In a cycle, residues stay on top and block the face, and a solid that their chemical potentials favour is only noted. The precursor was also run by itself, on the steps that all its cycles on this face share, and once more with its metal's carbides, nitrides, oxides and phosphides free to grow and one atomic layer of the film within reach. Any carbon of its own can also become graphite, with no barrier, in a third such run, and in no other. In those three its own O, and its N except on a nitride, are crowded as its other fragments are. No other solid has a surface of its own, so the model can miss the growth of an oxide that ends a real window. The cycles ended sooner only where they repeated exactly, or were very slow to integrate. Any others are marked as still changing if their deposit varied by over 5% plus 0.005 atoms a nm² in the last 30, unless they swing. A swing's mean can depend on the time steps. The metal and each calculated compound of the film's two elements can grow, with no barrier to nucleation or to mixing, though a bare metal atom reaches a compound only through its pure solid, and one atomic layer of the earlier film can react in each cycle, or in the whole of a reactant's run by itself. Many windows rest on that depth. Bare foreign adatoms that are under 1e-20 a site name no solid, unless the face also holds islands of them, or bare carbon chains.", "crowding": "A fragment's binding weakens as in DFT's layers of it, or of one with the same two or more atoms other than H, and steeply beyond the densest, which a small cell can make too sharp for a large ligand. Any other, and NH3, is raised by the layer's spreading pressure times its van der Waals footprint, and if it's volatile by at most its binding. Any attraction in DFT's layers is left out, unless single atoms gather into islands. A gas with a calculated vapour pressure counts as volatile above 1e-4 Pa, a sharp switch that can itself start or stop the growth. Only this cycle's own layers lend their curves, so another cycle on this face may crowd the same fragment differently. A molecule that may lie on top of the layer takes almost no room, so one that evaporates slowly can pile up past a layer. A metal complex's saddle is raised as its reactants are, and any other by the mean of its two sides. There are no hydrogen bonds between unlike species, so NH3 and H2O are hindered too much. In 5678 of our rev-vdW-DF2 calculations of a fragment or a saddle in a layer of another, made after this rule was chosen, the mean rise was 0.52 eV, and 0.80 eV by this rule, whose mean error was 0.50 eV (77% of the rises' mean size). 40% of those layers were of O, CO, Cl or F, and 75% on pure metals. A full layer can jam, since a step's products need their whole size in it, which can give a false lack of growth. Growth can be very sensitive to those sizes: making one residue 7% smaller cut one cycle's a hundredfold, and giving fragments that differ only in H their own sizes, in place of one, moved some onsets by over 200 K, in several functionals alike. The model also assumes that H crowds only H, that bare metal atoms crowd only each other, that a co-reactant's own O, N, halogen, Si, B, Al or Zn species crowd only each other (but for O beside a halide or oxide precursor), and that all the rest crowd each other. In DFT's layers those groups do crowd each other. The assumption stands in for a real layer's defects and for reactions on top of it, so the groups' amounts can add up to more than a real face holds. One further run has a single group. Where a layer was calculated in two cells, and its lone fragment binds more strongly in the wider one than in the narrower, that gain is left out, as is any smaller repulsion. Once off its Al, the alane's amine is crowded with the precursor's residues, on its own layer's curve, but is raised by at most its binding."}, "checks_against_measurements": ["This model missed our pass mark against published processes (70% of each outcome right, and temperatures within 50 K, better than guessing their median and 75% in order). So did an earlier version, whose cases guided its changes. It ran at its own doses, on flat faces, and is fitted to no case, but wasn't built blind to any. Growth counted, self-limited or not, at any temperature that the paper tried, unless one foreign solid stayed favoured. The figures are rev-vdW-DF2's. Its new cases are too few for a pass. Of 6 processes that grew the metal, it grew it in 3, but all of those are just old cases with one more dose. In 6 that grew an oxide or a nitride, it grew no metal, but nothing else either. For 7 precursors, its temperatures of decomposition were a mean 219 K from the published ones (42% of the absolute temperature; +162 K with its sign), or 120 K (23%; +40 K) if their carbon can become graphite, against 85 K for guessing their median. Many of the published ones are only upper bounds, and one is disputed. On the old cases, which are no test of the changes, it grew the metal in 19 of the 24 that did (RPBE in 4, and rev-vdW-DF2 in 2 if every adsorbate crowds every other), and wrongly in 3 of the 11 that didn't. It was off by 78 K (16%; +58 K) in 18 lowest reported temperatures of growth, against 47 K for guessing, and by 267 K (50%; +255 K) in 8 of decomposition, or 126 K (24%; +37 K) with graphite, against 86 K. Temperatures outside 50 to 650 °C count as those ends, and without graphite 9 of the 15 precursors didn't decompose below 650 °C. Most of the processes that grew the metal burn the ligands of Ru, Rh or Ir, and none confirms the model's growth from a chloride, or of a silicide or an aluminide.", "Against the tabulated enthalpies of 26 whole reactions of 12 precursors (halides, carbonyls and RuO₄), for each molecule of precursor, the mean absolute error was 1.57 eV (47% of the mean size) in rev-vdW-DF2, 1.59 (47%) in r²SCAN+rVV10, 1.94 (57%) in optB88-vdW and 1.76 (52%) in RPBE. Every one was too far uphill in every method, so the methods' spread doesn't show this error. VASP repeated three of them in all but RPBE, and was a further 0.05 to 0.36 eV uphill (2% to 13% of the error). In rev-vdW-DF2, 93 differences between them of over 0.3 eV (5.1 on average) were 15% off, and 95% had the right sign. So rev-vdW-DF2 missed our pass mark (0.5 eV and 15%). For 3 that burn two precursors' ligands, the mean absolute error was 5.53 eV (8.9% of the mean size) in rev-vdW-DF2, 4.46 (7.1%) in r²SCAN+rVV10, 5.67 (9.1%) in optB88-vdW and 4.88 (7.8%) in RPBE. So rev-vdW-DF2 missed our pass mark (the same).", "Against 15 barriers of small molecules on Ru, Rh, Ir and NiAl, derived from measurements (three are those of functionals that match molecular beams, one of them RPBE), the mean absolute error was 0.41 eV (46% of the mean size) in rev-vdW-DF2, 0.50 (55%) in r²SCAN+rVV10, 0.35 (39%) in optB88-vdW and 0.16 (18%) in RPBE. On average rev-vdW-DF2 put the 7 from the gas 0.56 eV (77%) too low, the 5 splittings on the surface 0.29 eV (31%) too low and the 3 recombinations 0.28 eV (22%) too high. In rev-vdW-DF2, 29 differences between them of over 0.2 eV (0.87 on average) were 58% off, and 86% had the right sign. So rev-vdW-DF2 missed our pass mark (0.2 eV and 25%, with differences under 50% off and 85% right in sign). RPBE met it. Trends between faces are barely tested. No measured case had a halogen, a precursor or a large ligand, or was on Mo or a silicide.", "Against 9 binding energies of H, O and small molecules on Ru, Rh and Ir, derived from measurements, the mean absolute error was 0.33 eV (29% of the mean size) in rev-vdW-DF2, 0.49 (43%) in r²SCAN+rVV10, 0.33 (29%) in optB88-vdW and 0.29 (25%) in RPBE. In rev-vdW-DF2, all of them were too strong. RPBE's error is mostly that of NH₃ and two alkanes, which it binds too weakly or not at all. In rev-vdW-DF2, 7 differences between them of over 0.2 eV (0.61 on average) were 25% off, and 100% had the right sign. So rev-vdW-DF2 missed our pass mark (0.2 eV and 25%, with differences under 50% off and 85% right in sign). Trends between faces are barely tested. No measured case had a halogen, a precursor or a large ligand, or was on Mo or a compound."], "this_network": {"fragments": 73, "steps": {"with a saddle": 115, "with no saddle on their lowest proposed path": 2, "with an estimated top": 4}, "layers": 19}, "how_steps_are_given": "Each functional's list is the reaction energy and the barrier (electronic, in eV), and log10 of the rate constant per second at 200, 300 and 400 °C. All are for the bare face, and count from reactants that lie apart, so crowding changes them. A rate is the constant times each reactant's coverage, and a landing's is for one site at its dose's pressure. The bonds and the prefactor are rev-vdW-DF2's, and the prefactor goes with the electronic barrier at 300 °C. The lists of fastest steps rank only scissions, chosen transfers and desorption, and not additions or most other reverse steps, which may be faster.", "cycle": {"simulation": "rev-vdW-DF2's at 400 °C", "outcome": "no growth of RuAl, with solid Al2O3 favoured; the co-reactant by itself, from the clean face, goes on depositing its own metal", "route": "A closed route for one unit of film, which doesn't run at any useful rate. It's pieced together from the commonest steps in any of that simulation's cycles, with a preference for taking up a co-reactant and for ordinary by-products.", "net": {"reaction": "AlH3(N(CH3)3)(g) + RuO4(g) → RuAl(s) + 1/6 N(CH3)3(g) + 5/6 CH3NCH2(g) + 5/6 CO(g) + 19/6 H2O(g)", "electronic energy, and free energy at 200, 300 and 400 °C with each gas at 1 bar, in eV": {"rev-vdW-DF2": [-4.95, -7.07, -7.53, -7.99], "r²SCAN+rVV10": [-5.55, -7.67, -8.13, -8.59], "optB88-vdW": [-4.61, -6.73, -7.19, -7.65], "RPBE": [-5.06, -7.18, -7.64, -8.1]}, "agreement": "The functionals agree on the sign at 300 °C, where they differ by up to 0.94 eV, or 12% of its mean size.", "by_other_methods": {"about": "Enthalpy at 298 K, partly from measurement. The gases and the solid's free atoms are in each method, in Gaussians, with rev-vdW-DF2's vibrations. The atoms condense by their elements' measured enthalpies of sublimation (CRC Handbook, 2000), and a compound forms from its elements in rev-vdW-DF2. It has no spin–orbit coupling, whose lowering of a heavy atom would put deposition further downhill. No rate or simulation uses it. Against the tabulated enthalpies of 12 reductions of gaseous halides and oxides by H₂, the mean absolute error was 0.46 eV (20% of the mean size) in ωB97M-V, 0.55 (23%) in ωB97M(2) and 0.35 (15%) in CCSD(T). So ωB97M-V missed our pass mark (0.5 eV and 15%). On the 26 reactions by which the slabs' methods were checked, the mean absolute error was 0.72 eV (21% of the mean size) in ωB97M-V, 0.85 (25%) in ωB97M(2) and 0.32 (9.4%) in CCSD(T). On the 3 that burn ligands, the mean absolute error was 1.68 eV (2.7% of the mean size) in ωB97M-V, 1.68 (2.7%) in ωB97M(2) and 0.32 (2.1%) in CCSD(T) (on the 1 that gave a value). No scored case had Rh or Ir.", "enthalpy_at_25_°C_eV": {"CCSD(T)": -7.07, "ωB97M-V": -8.66, "ωB97M(2)": -6.26}}}, "doses": [{"dose": "RuO4", "sum": "1/9 Ru4Al13(s) + RuO4(g) + 5/6 C* → 13/9 RuAl(s) + 5/6 CO(g) + 19/6 O*", "steps": [{"step": "RuO4(g) → RuO4*", "rev-vdW-DF2": [-7.87, 0.0, 3.8, 3.8, 3.7], "r²SCAN+rVV10": [-8.28, 0.0, 3.8, 3.8, 3.7], "optB88-vdW": [-8.34, 0.0, 3.8, 3.8, 3.7], "RPBE": [-6.24, 0.0, 3.8, 3.8, 3.7]}, {"step": "RuO4* → RuO3* + O*", "rev-vdW-DF2": [-0.16, 0.74, 5.5, 6.9, 7.9], "r²SCAN+rVV10": [-0.05, 0.77, 5.3, 6.7, 7.7], "optB88-vdW": [-0.08, 0.76, 5.3, 6.7, 7.7], "RPBE": [-0.36, 0.73, 5.7, 7.0, 8.0], "bonds_at_the_saddle": "Ru–O 3.14 Å", "log10_prefactor": 13.4}, {"step": "RuO3* → RuO2* + O*", "rev-vdW-DF2": [-0.87, 0.32, 9.9, 10.4, 10.9], "r²SCAN+rVV10": [-1.06, 0.31, 9.9, 10.5, 10.9], "optB88-vdW": [-0.94, 0.31, 10.0, 10.6, 11.0], "RPBE": [-1.14, 0.32, 9.9, 10.5, 10.9], "bonds_at_the_saddle": "Ru–O 2.69 Å", "log10_prefactor": 13.3}, {"step": "RuO2* → RuO* + O*", "note": "Its top isn't a converged saddle, but is held where a learned potential's was.", "rev-vdW-DF2": [0.04, 0.55, 6.6, 7.6, 8.3], "r²SCAN+rVV10": [0.44, 0.9, 2.8, 4.4, 5.6], "optB88-vdW": [-0.05, 0.47, 7.4, 8.3, 8.9], "RPBE": [0.15, 0.71, 4.8, 6.2, 7.1], "log10_prefactor": 12.4}, {"step": "1/9 Ru4Al13(s) → 4/9 RuAl(s) + Al*", "reaction_energy_eV": {"rev-vdW-DF2": 1.17, "r²SCAN+rVV10": 1.48, "optB88-vdW": 1.11, "RPBE": 1.12}}, {"step": "RuO* → Ru(s) + O*, as at a kink, with no saddle by assumption", "reaction_energy_eV": {"rev-vdW-DF2": -1.97, "r²SCAN+rVV10": -2.04, "optB88-vdW": -1.88, "RPBE": -1.68}}, {"step": "Ru(s) + Al* → RuAl(s)", "reaction_energy_eV": {"rev-vdW-DF2": -2.03, "r²SCAN+rVV10": -2.45, "optB88-vdW": -1.98, "RPBE": -2.0}}, {"step": "C* + O* → CO*", "times": "5/6", "rev-vdW-DF2": [0.47, 1.15, 0.4, 2.5, 4.0], "r²SCAN+rVV10": [0.29, 1.16, 0.3, 2.5, 4.0], "optB88-vdW": [0.59, 1.2, -0.1, 2.1, 3.7], "RPBE": [0.27, 1.27, -0.9, 1.5, 3.1], "bonds_at_the_saddle": "C–O 2.13 Å", "log10_prefactor": 12.6}, {"step": "CO* → CO(g)", "times": "5/6", "rev-vdW-DF2": [0.86, 0.86, 6.8, 8.2, 9.2], "r²SCAN+rVV10": [0.86, 0.86, 6.7, 8.2, 9.1], "optB88-vdW": [0.88, 0.88, 6.6, 8.0, 9.0], "RPBE": [0.59, 0.59, 9.6, 10.5, 11.1], "log10_prefactor": 15.7}]}, {"dose": "AlH3(N(CH3)3)", "sum": "4/9 RuAl(s) + AlH3(N(CH3)3)(g) + 19/6 O* → 1/9 Ru4Al13(s) + 1/6 N(CH3)3(g) + 5/6 CH3NCH2(g) + 19/6 H2O(g) + 5/6 C*", "steps": [{"step": "AlH3(N(CH3)3)(g) → AlH3(N(CH3)3)*", "rev-vdW-DF2": [-2.11, 0.0, 4.9, 4.9, 4.9], "r²SCAN+rVV10": [-2.33, 0.0, 4.9, 4.9, 4.9], "optB88-vdW": [-2.07, 0.0, 4.9, 4.9, 4.9], "RPBE": [-1.28, 0.0, 4.9, 4.9, 4.9]}, {"step": "AlH3(N(CH3)3)* → AlH3* + N(CH3)3*", "rev-vdW-DF2": [0.11, 0.75, 6.8, 8.1, 9.0], "r²SCAN+rVV10": [0.17, 0.89, 5.4, 6.9, 8.0], "optB88-vdW": [0.09, 0.74, 6.9, 8.2, 9.0], "RPBE": [0.17, 0.61, 8.3, 9.3, 10.0], "bonds_at_the_saddle": "Al–N 4.18 Å", "log10_prefactor": 14.7}, {"step": "N(CH3)3* → CH3N(CH2)CH3* + H*", "times": "5/6", "rev-vdW-DF2": [-0.06, 1.38, -0.6, 1.7, 3.3], "r²SCAN+rVV10": [0.17, 1.44, -1.1, 1.3, 3.0], "optB88-vdW": [-0.16, 1.45, -1.3, 1.1, 2.8], "RPBE": [-0.04, 1.52, -2.0, 0.5, 2.3], "bonds_at_the_saddle": "C–H 1.48 Å", "log10_prefactor": 13.9}, {"step": "CH3N(CH2)CH3* → CH3N(CH2)CH2* + H*", "times": "5/6", "rev-vdW-DF2": [0.14, 1.36, -0.4, 1.8, 3.4], "r²SCAN+rVV10": [0.37, 1.4, -0.9, 1.4, 3.0], "optB88-vdW": [0.04, 1.44, -1.3, 1.1, 2.8], "RPBE": [0.14, 1.47, -1.6, 0.8, 2.5], "bonds_at_the_saddle": "C–H 1.47 Å", "log10_prefactor": 13.7}, {"step": "CH3N(CH2)CH2* → CH3N(CH)CH2* + H*", "times": "5/6", "rev-vdW-DF2": [0.63, 1.22, 2.3, 4.3, 5.8], "r²SCAN+rVV10": [0.69, 1.32, 1.2, 3.4, 5.0], "optB88-vdW": [0.65, 1.22, 2.3, 4.3, 5.8], "RPBE": [0.77, 1.04, 4.2, 5.9, 7.1], "bonds_at_the_saddle": "C–H 1.67 Å", "log10_prefactor": 15.0}, {"step": "N(CH3)3* → N(CH3)3(g)", "times": "1/6", "rev-vdW-DF2": [0.99, 0.99, 7.2, 8.8, 9.9], "r²SCAN+rVV10": [1.07, 1.07, 6.4, 8.1, 9.3], "optB88-vdW": [1.05, 1.05, 6.6, 8.3, 9.5], "RPBE": [0.17, 0.17, 13.0, 13.1, 13.1], "log10_prefactor": 17.5}, {"step": "CH3N(CH)CH2* → CH3NCH2* + CH*", "times": "5/6", "rev-vdW-DF2": [0.37, 1.01, 3.8, 5.6, 6.8], "r²SCAN+rVV10": [0.53, 1.13, 2.6, 4.6, 6.0], "optB88-vdW": [0.29, 0.95, 4.5, 6.2, 7.3], "RPBE": [0.16, 0.96, 4.4, 6.1, 7.3], "bonds_at_the_saddle": "C–N 2.36 Å", "log10_prefactor": 14.5}, {"step": "AlH3* → AlH2* + H*", "rev-vdW-DF2": [0.36, 0.83, 4.9, 6.3, 7.3], "r²SCAN+rVV10": [0.65, 1.09, 2.2, 4.1, 5.5], "optB88-vdW": [0.33, 0.84, 4.8, 6.3, 7.3], "RPBE": [0.28, 0.8, 5.2, 6.6, 7.6], "bonds_at_the_saddle": "Al–H 3.27 Å", "log10_prefactor": 13.6}, {"step": "CH3NCH2* → CH3NCH2(g)", "times": "5/6", "rev-vdW-DF2": [1.63, 1.63, 1.0, 3.9, 5.9], "r²SCAN+rVV10": [1.56, 1.56, 1.7, 4.5, 6.4], "optB88-vdW": [1.72, 1.72, 0.0, 3.1, 5.2], "RPBE": [0.91, 0.91, 8.7, 10.2, 11.3], "log10_prefactor": 18.2}, {"step": "AlH2* → AlH* + H*", "rev-vdW-DF2": [0.51, 0.82, 4.4, 5.9, 7.0], "r²SCAN+rVV10": [0.71, 1.06, 1.9, 3.8, 5.2], "optB88-vdW": [0.47, 0.75, 5.2, 6.6, 7.5], "RPBE": [0.43, 0.86, 4.0, 5.6, 6.7], "bonds_at_the_saddle": "Al–H 3.61 Å", "log10_prefactor": 13.1}, {"step": "AlH* → Al* + H*", "rev-vdW-DF2": [0.35, 0.68, 5.4, 6.7, 7.6], "r²SCAN+rVV10": [0.51, 0.93, 2.8, 4.5, 5.8], "optB88-vdW": [0.31, 0.61, 6.2, 7.3, 8.1], "RPBE": [0.26, 0.7, 5.2, 6.6, 7.5], "bonds_at_the_saddle": "Al–H 3.46 Å", "log10_prefactor": 12.7}, {"step": "CH* → C* + H*", "times": "5/6", "rev-vdW-DF2": [0.53, 1.45, -1.7, 0.8, 2.7], "r²SCAN+rVV10": [0.76, 1.45, -1.7, 0.9, 2.7], "optB88-vdW": [0.42, 1.48, -2.0, 0.6, 2.5], "RPBE": [0.43, 1.62, -3.5, -0.6, 1.4], "bonds_at_the_saddle": "C–H 1.67 Å", "log10_prefactor": 13.6}, {"step": "H* + O* → OH*", "times": "19/3", "rev-vdW-DF2": [-0.07, 0.89, 3.7, 5.3, 6.4], "r²SCAN+rVV10": [-0.29, 0.73, 5.3, 6.6, 7.5], "optB88-vdW": [0.07, 1.06, 1.8, 3.7, 5.1], "RPBE": [-0.08, 0.95, 2.9, 4.7, 5.9], "bonds_at_the_saddle": "O–H 1.38 Å", "log10_prefactor": 13.0}, {"step": "2 OH* → H2O* + O*", "times": "19/6", "note": "Its lowest proposed path had no saddle. Any further barrier is the height of a pose on that path over the lowest one.", "rev-vdW-DF2": [1.03, 1.03, 2.8, 4.8, 6.2], "r²SCAN+rVV10": [1.04, 1.04, 2.7, 4.7, 6.2], "optB88-vdW": [1.05, 1.05, 2.6, 4.7, 6.1], "RPBE": [1.01, 1.02, 2.9, 4.9, 6.2], "log10_prefactor": 13.9}, {"step": "H2O* → H2O(g)", "times": "19/6", "rev-vdW-DF2": [0.6, 0.6, 9.6, 10.5, 11.1], "r²SCAN+rVV10": [0.69, 0.69, 8.6, 9.7, 10.4], "optB88-vdW": [0.6, 0.6, 9.6, 10.5, 11.1], "RPBE": [0.29, 0.29, 12.9, 13.1, 13.1], "log10_prefactor": 15.8}, {"step": "4/9 RuAl(s) + Al* → 1/9 Ru4Al13(s)", "reaction_energy_eV": {"rev-vdW-DF2": -1.17, "r²SCAN+rVV10": -1.48, "optB88-vdW": -1.11, "RPBE": -1.12}}]}]}, "competing_reactions": {"fastest_steps_of_each_reactant_and_ligand": {"RuO4*": [{"step": "RuO4* → RuO3* + O*", "values": "as above"}, {"step": "RuO4* → RuO4(g)", "rev-vdW-DF2": [7.87, 7.87, -65.1, -50.6, -40.4], "r²SCAN+rVV10": [8.28, 8.28, -69.4, -54.2, -43.5], "optB88-vdW": [8.34, 8.34, -70.1, -54.7, -43.9], "RPBE": [6.24, 6.24, -47.7, -36.2, -28.2], "log10_prefactor": 18.7}], "AlH3(N(CH3)3)*": [{"step": "AlH3(N(CH3)3)* → AlH3* + N(CH3)3*", "values": "as above"}, {"step": "AlH3(N(CH3)3)* → AlH2(N(CH3)3)* + H*", "rev-vdW-DF2": [0.66, 0.88, 4.6, 6.1, 7.2], "r²SCAN+rVV10": [0.79, 1.01, 3.2, 5.0, 6.2], "optB88-vdW": [0.63, 0.86, 4.7, 6.3, 7.3], "RPBE": [0.59, 0.84, 5.0, 6.5, 7.5], "bonds_at_the_saddle": "Al–H 3.76 Å", "log10_prefactor": 13.9}, {"step": "AlH3(N(CH3)3)* → AlH3(N(CH3)3)(g)", "rev-vdW-DF2": [2.11, 2.11, -3.4, 0.4, 3.0], "r²SCAN+rVV10": [2.33, 2.33, -5.8, -1.6, 1.3], "optB88-vdW": [2.07, 2.07, -3.0, 0.7, 3.2], "RPBE": [1.28, 1.28, 5.4, 7.7, 9.2], "log10_prefactor": 18.9}], "N(CH3)3*": [{"step": "N(CH3)3* → N(CH3)3(g)", "values": "as above"}, {"step": "N(CH3)3* → CH3N(CH2)CH3* + H*", "values": "as above"}]}, "the_precursor_alone": {"about": "One dose and purge of the precursor on the clean face at 400 °C, in rev-vdW-DF2's simulation.", "gases_given_off_less_taken_up_per_nm2": {"RuO4(g)": -5.8, "RuO3(g)": 0.018}, "left_on_each_nm2": {"O*": 23, "AlO*": 0.58}, "one_of_its_routes": "RuO4(g) → Ru(s) + 4 O*", "steps": [{"step": "RuO4(g) → RuO4*", "values": "as above"}, {"step": "RuO4* → RuO3* + O*", "values": "as above"}, {"step": "RuO3* → RuO2* + O*", "values": "as above"}, {"step": "RuO2* → RuO* + O*", "values": "as above"}, {"step": "RuO* → Ru(s) + O*, as at a kink, with no saddle by assumption", "values": "as above"}]}, "by_thermodynamics": {"about": "Each reactant's most favourable overall reaction by itself or with the film, whatever its rate, among the calculated solids and this network's gases, by rev-vdW-DF2's free energy at 300 °C.", "RuO4": {"reaction": "8/3 RuAl(s) + RuO4(g) → 4/3 Al2O3(s) + 11/3 Ru(s)", "electronic energy, and free energy at 200, 300 and 400 °C with each gas at 1 bar, in eV": {"rev-vdW-DF2": [-14.75, -13.43, -13.17, -12.92], "r²SCAN+rVV10": [-15.98, -14.67, -14.41, -14.16], "optB88-vdW": [-15.32, -14.0, -13.75, -13.49], "RPBE": [-11.59, -10.28, -10.02, -9.76]}, "agreement": "The functionals agree on the sign at 300 °C, where they differ by up to 4.39 eV, or 34% of its mean size."}, "AlH3(N(CH3)3)": {"reaction": "AlH3(N(CH3)3)(g) → AlN(s) + 3 CH4(g)", "electronic energy, and free energy at 200, 300 and 400 °C with each gas at 1 bar, in eV": {"rev-vdW-DF2": [-4.87, -5.97, -6.21, -6.44], "r²SCAN+rVV10": [-5.29, -6.39, -6.63, -6.86], "optB88-vdW": [-4.94, -6.04, -6.27, -6.5], "RPBE": [-4.98, -6.09, -6.32, -6.55]}, "agreement": "The functionals agree on the sign at 300 °C, where they differ by up to 0.42 eV, or 7% of its mean size."}}, "decomposition_in_the_gas": {"method": "Single points in Gaussian bases in our DFT code, on PBE0-D3(BJ) structures, for the single steps that a search with the learned potential OrbMol-v2 found likeliest. Saddles have transition-state theory's rates, and bonds that break without one a ceiling, from rejoining at every collision. The rates are for 10 Pa of the vapour in 100 Pa of N2, and are forward ones alone, so less is lost where the products rejoin. Surfaces, chains and routes of several steps aren't counted, and can be far faster. Against 5 measured rates of silanes' and aluminium alkyls' eliminations at high pressure, the rates were off by a mean factor of 18.1 in ωB97M-V, 19.8 in PBE0-D3(BJ) and 86.0 in r²SCAN-D4. As free-energy barriers, in ωB97M-V, 8 differences between them of over 0.2 eV (0.68 on average) were 29% off, and 100% had the right sign. So ωB97M-V missed our pass mark (tenfold, with differences under 50% off and 85% right in sign). No transition metal's rate was checked, nor the slowing at low pressure. These rates aren't in the simulation.", "RuO4": {"fastest_at_400_°C": "RuO4 → RuO3 + O", "doubts": ["Some of these results are doubtful; see the notes after them."], "log10 of a ceiling on the calculated channels' forward rate per second at 200, 300 and 400 °C": {"ωB97M-V": [-20.2, -14.3, -10.3], "PBE0-D3(BJ)": [-25.2, -18.4, -13.7], "r²SCAN-D4": [-33.4, -25.1, -19.3], "ωB97M(2)": [-27.5, -20.3, -15.3], "CCSD(T)": [-25.0, -18.2, -13.6]}, "notes_on_the_results": {"doubts": ["The total lacks RuO4 → RuO2 + O2, which has no rate but may be faster."]}}, "AlH3(N(CH3)3)": {"fastest_at_400_°C": "AlH3(N(CH3)3) → AlH3 + N(CH3)3", "log10 of a ceiling on the calculated channels' forward rate per second at 200, 300 and 400 °C": {"ωB97M-V": [2.3, 4.2, 5.3], "PBE0-D3(BJ)": [2.3, 4.2, 5.3], "r²SCAN-D4": [2.0, 4.1, 5.2], "ωB97M(2)": [2.2, 4.2, 5.3], "CCSD(T)": [2.1, 4.1, 5.3]}}}}, "simulated_growth": {"about": "Simulated every 25 °C. Growth is the metal's atoms a nm² in the last cycle, and counts from 0.15. It's unlimited, as in chemical vapour deposition, if it's over 30 or if a dose of the precursor by itself still deposits over a quarter as much after 200 to 1,900 s of it, on the shared steps, which lack any traps or routes that this cycle's add. That deposit may then still be changing, by tenfold or more. What one reactant deposits otherwise is named at about that share, and etching is a net loss of the metal. Such rates assume an endless supply of gas. Self-limited growth needn't be saturated, since the cycle may clear the residues that stop a reactant by itself. A window is where growth is self-limited, the metal's share of the deposit is within 9 at.% of the film's, the precursor doesn't go on depositing with its residues, and no foreign solid is named. One is named only if it's favoured at the end of every dose (in unlimited growth, of the precursor's), among the elements and the incomplete set of compounds, nearly all binary, that were calculated. The face also has to hold over one atom a nm² of each of its foreign elements, even if only in whole ligands, so a solid may be favoured within a window too. Of several, the one that gains most for each of its atoms is named, though another may be more stable. All four functionals put every checked deposition from a halide, a carbonyl or RuO4 too far uphill, by about half of its enthalpy's mean size, so a lack of growth, or etching, may be false even where they agree.", "doubt": "Near or below the simulated amounts of O*, DFT's layers rebuild the face or react, so their saturation is unsure, and a real face may go on reacting.", "rev-vdW-DF2": {"outcomes": {"50 to 125 °C": "no growth of RuAl, with solid Al2O3 favoured", "150 to 650 °C": "no growth of RuAl, with solid Al2O3 favoured; the co-reactant by itself, from the clean face, goes on depositing its own metal"}, "°C": [100, 150, 200, 250, 300, 350, 400], "Ru in a cycle": [0, 0, 0, 0, 0, 0, 0], "Al in a cycle": [0.0067, 0, 0, 0, 0, 0, 0], "Ru from the precursor alone": [0, 0, 0, 0, 0, 0.013, 0], "atoms from AlH3(N(CH3)3) alone, in one dose after a long exposure of the clean face": [0.0068, 0.37, 12, 230, 2600, 21000, 120000], "at_400_°C_where_the_cycles_give_no_growth": {"left_on_each_nm2": {"O*": 23, "AlO*": 5.5, "Al*": 1.2}, "most_limiting_step": "OH* + H* → H2O*, in the dose and purge of AlH3(N(CH3)3). Its barrier on the bare face is 1.34 eV. Made ten times faster both ways, it raises the growth a few cycles later from 7.2e-07 to 1e-05, the most of 3 tried that pile up no residue. Over the last 20 of 200 more cycles the mean growth is 5.9e-06 with that haste, and 5.2e-07 without."}}, "r²SCAN+rVV10": {"outcomes": {"50 to 200 °C": "no growth of RuAl, with solid Al2O3 favoured", "225 to 350 °C": "no growth of RuAl, with solid Al2O3 favoured; the co-reactant by itself, from the clean face, goes on depositing its own metal", "375 °C": "the cycles deposit an excess of the co-reactant's metal, with solid Al2O3 favoured; the co-reactant by itself, from the clean face, goes on depositing its own metal", "400 to 650 °C": "the cycles deposit an excess of the co-reactant's metal, off the film's composition; a dose converts or removes nearly all of the main solid within reach, so the amounts may depend on that assumed depth; the co-reactant by itself, from the clean face, goes on depositing its own metal"}, "°C": [100, 150, 200, 250, 300, 350, 400], "Ru in a cycle": [0, 0, 0, 0, 0, 0.0059, 7.0], "Al in a cycle": [0, 0, 0.036, 0.031, 0.097, 0.35, 1200], "Ru from the precursor alone": [0.013, 0, 0.019, 0, 0, 0, 0], "atoms from AlH3(N(CH3)3) alone, in one dose after a long exposure of the clean face": [0, 0, 0.026, 0.91, 18, 180, 1600], "still_changing_in_the_last_cycle": "100 and 225 to 250 °C", "at_350_°C_where_the_cycles_give_no_growth": {"left_on_each_nm2": {"O*": 23, "Al*": 6.2, "AlO*": 5.5}, "most_limiting_step": "OH* + H* → H2O*, in the dose and purge of AlH3(N(CH3)3). Its barrier on the bare face is 1.18 eV. Made ten times faster both ways, it raises the growth a few cycles later from 0.0059 to 1.5, the most of 14 tried that pile up no residue. Over the last 20 of 200 more cycles the mean growth is 1.5 with that haste, and 0.0059 without."}}, "optB88-vdW": {"outcomes": {"50 to 150 °C": "no growth of RuAl, with solid Al2O3 favoured", "175 to 650 °C": "no growth of RuAl, with solid Al2O3 favoured; the co-reactant by itself, from the clean face, goes on depositing its own metal"}, "°C": [100, 150, 200, 250, 300, 350, 400], "Ru in a cycle": [0.0077, 0.006, 0, 0, 0, 0, 0], "Al in a cycle": [0.0069, 0.015, 0, 0, 0, 0, 0], "Ru from the precursor alone": [0, 0.013, 0, 0, 0, 0.016, 0], "atoms from AlH3(N(CH3)3) alone, in one dose after a long exposure of the clean face": [0.008, 0.15, 5.8, 110, 1300, 11000, 66000], "still_changing_in_the_last_cycle": "150 °C", "at_400_°C_where_the_cycles_give_no_growth": {"left_on_each_nm2": {"O*": 23, "AlO*": 5.5, "Al*": 0.65}, "most_limiting_step": "The face is still slowly filling with O, of which the doses remove less than they bring."}}, "RPBE": {"outcomes": {"50 to 150 °C": "no growth of RuAl, with solid Al2O3 favoured", "175 °C": "no growth of RuAl, with solid Al2O3 favoured; the co-reactant by itself, from the clean face, goes on depositing its own metal", "200 °C": "growth, off the film's composition; a dose converts or removes nearly all of the main solid within reach, so the amounts may depend on that assumed depth; the co-reactant by itself, from the clean face, goes on depositing its own metal", "225 °C": "the cycles deposit an excess of the co-reactant's metal, off the film's composition; a dose converts or removes nearly all of the main solid within reach, so the amounts may depend on that assumed depth; the co-reactant by itself, from the clean face, goes on depositing its own metal", "250 to 650 °C": "no growth of RuAl, with solid Al2O3 favoured; the co-reactant by itself, from the clean face, goes on depositing its own metal"}, "°C": [100, 150, 200, 250, 300, 350, 400], "Ru in a cycle": [0, 0, 3.1, 0, 0, 0, 0], "Al in a cycle": [0.0051, 0, 24, 0, 0, 0, 0], "Ru from the precursor alone": [0, 0, 0, 0, 0, 0, 0], "atoms from AlH3(N(CH3)3) alone, in one dose after a long exposure of the clean face": [0, 0.15, 6.0, 120, 1400, 10000, 51000], "at_175_°C_where_the_cycles_give_no_growth": {"left_on_each_nm2": {"O*": 23, "AlO*": 5.5, "Al*": 2.5}}}, "rev-vdW-DF2, if every adsorbate crowds every other": {"50 to 150 °C": "no growth of RuAl, with solid Al2O3 favoured", "175 to 650 °C": "no growth of RuAl, with solid Al2O3 favoured; the co-reactant by itself, from the clean face, goes on depositing its own metal"}}, "one_simulated_cycle": {"about": "Cycle 100 of rev-vdW-DF2's simulation at 400 °C, on each nm². Only the largest amounts are given.", "doses": [{"dose": "RuO4", "gases_given_off_less_taken_up": {}, "left_after_its_purge": {"O*": 23, "AlO*": 5.5, "Al*": 1.2}, "change_in_solids": {}}, {"dose": "AlH3(N(CH3)3)", "gases_given_off_less_taken_up": {"AlH3(N(CH3)3)(g)": -0.23, "N(CH3)3(g)": 0.23, "AlH3(g)": 0.23, "H2(g)": 0.0072}, "left_after_its_purge": {"O*": 23, "AlO*": 5.5, "Al*": 1.2}, "change_in_solids": {}}]}, "simulated_window_up_to_400_°C": {"rev-vdW-DF2": "none", "r²SCAN+rVV10": "none", "optB88-vdW": "none", "RPBE": "none", "agreement": "No functional has one.", "rev-vdW-DF2, if every adsorbate crowds every other": "none"}}